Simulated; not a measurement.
{"formula": "Rb2NpIr3O12", "space_group": "R-3m", "property": "Mössbauer parameters", "of": {"nucleus": "237Np"}, "method": {"name": "r²SCAN", "program": "dft", "known_error": "In our tests its isomer shifts missed 6 measured ones by 6 mm/s on average, of a range of 92."}, "notes": ["The parameters are for atoms at rest. They are calculated with harder PAW data than usual. Velocities are for the γ ray of 59.54 keV. The coupling is eQVzz, for the ground level's tabulated quadrupole moment Q of +3886 mb (Stone, IAEA, INDC(NDS)-0833, 2021).", "The isomer shift is against NpAl₂, from the density at the nucleus by a straight line that is fitted to the measured shifts of 6 sites. So few sites, of which only one is in a metal, make the known error itself unsure. The one of Np(VI) was missed by 16 mm/s when it was left out of the fit. We haven't compared this nucleus's calculated couplings with measured ones.", "Spin–orbit coupling is left out, which can move the gradients at and beside Np and Ir. In our tests it moved some heavy elements' by next to nothing, and Bi's in Bi₂Se₃ by over half.", "The gradients are those of the magnetic state, whose order, uneven filling of the orbitals or slight distortion can give a site a gradient or an asymmetry that the structure's symmetry forbids.", "The line was fitted to shifts from −57 to +35 mm/s, so one outside that range may be further off.", "The remaining notes are on the crystal's structure and ground state.", "A partly filled 5f shell has several states in r²SCAN, and a calculation can end in one that is up to 0.1 eV per atom above the lowest, with another gap and another ranking of the magnetic orders.", "The ground state's moments on neptunium are the spins alone, without the orbital moments that spin–orbit coupling brings. The real moments on neptunium, and their order, may be quite different, or they may vanish.", "r²SCAN puts the filled 5f levels of neptunium too high and the empty ones too low, which can close a gap, and then makes its magnetic order unreliable.", "Without a U, r²SCAN can turn an insulating oxide or halide with moments into a metal.", "The magnetic orders were compared without spin–orbit coupling, which is strong on Ir, and can change which is lowest.", "r²SCAN can give a metal moments that are too large, or that the real one lacks, and can choose the wrong order."], "caution": "The crystal's structure or ground state is in some doubt; see the notes after the results.", "values": {"sites": {"Np": {"isomer_shift_mm_per_s": -59, "quadrupole_coupling_mm_per_s": null}}}, "structure": {"cell": {"a": 7.148, "c": 18.499}, "sites": [["Rb", "6c", 0, 0, 0.3844], ["Np", "3a", 0, 0, 0], ["Ir", "9d", 0.5, 0, 0.5], ["O", "18h", 0.1309, 0.8691, 0.182], ["O", "18h", 0.1371, 0.8629, 0.9372]], "relaxed_in": "r²SCAN", "starting_structure": "a calculated one from the Alexandria database"}, "ground_state": {"method": "r²SCAN", "program": "dft", "energy_above_hull_meV_per_atom": 22, "magnetic_order": "ferrimagnetic", "kind_of_order_is_decided_in_this_method": false}, "notes_on_the_results": {"notes": ["At Np the calculation gives a quadrupole coupling eQVzz of +24.93 mm/s, from Vzz = +12.7 along c and η = 0.08, with Vzz in 10²¹ V/m².", "No quadrupole coupling is given as a value, since the f shell may be partly filled, and this calculation can't be relied on for which of its orbitals are filled.", "No hyperfine field is given, since at Np it usually comes mostly from the 5f electrons' orbital moment, which needs spin–orbit coupling.", "The remaining notes are on the crystal's structure and ground state.", "The magnetic order is undecided, since the orders that were compared may have ended in different structures or states.", "In its magnetic order, a distortion strains the crystal by up to 0.3% and shifts atoms by up to 0.04 Å, which is averaged out in the structure that is given.", "Spin–orbit coupling takes the ground state's density of states at the Fermi level from 0.26 to 0.40 per eV per atom."]}, "run_times": {"this_property": ["r²SCAN single point with electric field gradients, 2 runs (18 atoms, spin-polarised, 800 eV cutoff): 6.9 min (7×7×7 k-mesh) and 16 min (9×9×9 k-mesh) on 16 vCPUs (Intel Xeon)."]}}